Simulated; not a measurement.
{"formula": "SrAu2", "space_group": "Imma", "property": "phonon spectrum", "method": {"name": "harmonic phonons by finite displacements in r²SCAN", "program": "The DFT code for the forces and phonopy 4.13 for the interpolation, with our own scripts for the force constants and sums", "known_error": "In our tests on crystals that r²SCAN makes metals without moments, the entropy at 298 K was typically 2% from the measured one and at worst 13% too low (13 crystals), the highest optical frequency at Γ, without any longitudinal shift, typically 4% and at worst 14% (14), and the zone's boundary wasn't tested."}, "notes": ["The force constants are from frozen waves at 12 distinct wavevectors, on a superlattice that is at least 15 Å across.", "The electrons are smeared by 0.15 eV, which weakens any anomaly that comes from the Fermi surface.", "The sums over the modes are given whether or not the crystal survives to each temperature, and leave out anharmonicity, thermal expansion and the electrons' part.", "The k-points can move a metal's low modes far: in our tests a denser mesh raised one by half in one metal, and made a large imaginary one real in another.", "An instability that the Fermi surface causes between the calculated wavevectors could be missed, as could a weak one to a uniform strain.", "The Debye temperature is that of a Debye spectrum with the same mean frequency, and can lie far from the usual one, which rests on the sound waves.", "The dispersion's lines are in the reciprocal axes of the conventional cell, and run from Γ up to the wave that doubles the primitive cell. A point with * is interpolated, which is least sure for the lowest branches, and can make a real mode imaginary.", "Wavevectors q are in the reciprocal axes of the conventional cell.", "The values leave out spin–orbit coupling."], "values": {"has_imaginary_modes": false, "highest_frequency_cm-1": 147, "optical_frequencies_at_gamma_cm-1": [38, 42, 46, 50, 72, 95, 99, 102, 103, 103, 110, 116, 118, 119, 140], "frequencies_at_zone_boundary_cm-1": {"q = (1/2, 0, 1/2)": [31, 39, 40, 45, 46, 49, 67, 72, 84, 93, 95, 98, 107, 110, 120, 120, 128, 140], "q = (0, 1/2, 1/2)": [32, 36, 37, 39, 41, 51, 57, 65, 88, 96, 100, 102, 110, 111, 118, 123, 124, 124], "q = (1/2, 1/2, 0)": [35, 35, 42, 42, 48, 48, 72, 72, 88, 88, 103, 103, 113, 113, 114, 114, 129, 129], "q = (0, 0, 1)": [38, 40, 41, 48, 49, 50, 57, 73, 87, 88, 90, 94, 104, 113, 113, 120, 129, 147]}, "dispersion_cm-1": {"(ζ, 0, 0)": {"ζ = 0": [0, 0, 0, 38, 42, 46, 50, 72, 95, 99, 102, 103, 103, 110, 116, 118, 119, 140], "ζ = 1/4*": [23, 24, 38, 38, 40, 51, 52, 84, 88, 93, 97, 100, 106, 109, 114, 119, 124, 143], "ζ = 1/2": [33, 38, 38, 41, 44, 50, 71, 75, 83, 94, 101, 102, 102, 109, 115, 118, 127, 142], "ζ = 3/4*": [37, 39, 40, 49, 49, 50, 55, 77, 78, 92, 94, 97, 111, 114, 115, 116, 124, 142], "ζ = 1": [38, 40, 41, 48, 49, 50, 57, 73, 87, 88, 90, 94, 104, 113, 113, 120, 129, 147]}, "(0, ζ, 0)": {"ζ = 0": [0, 0, 0, 38, 42, 46, 50, 72, 95, 99, 102, 103, 103, 110, 116, 118, 119, 140], "ζ = 1/4*": [15, 16, 26, 41, 41, 46, 50, 72, 95, 97, 101, 102, 107, 113, 116, 116, 122, 134], "ζ = 1/2": [28, 30, 39, 43, 46, 48, 49, 73, 92, 96, 96, 98, 112, 114, 114, 121, 125, 128], "ζ = 3/4*": [37, 38, 41, 46, 48, 48, 55, 73, 88, 91, 92, 96, 108, 113, 113, 117, 128, 142], "ζ = 1": [38, 40, 41, 48, 49, 50, 57, 73, 87, 88, 90, 94, 104, 113, 113, 120, 129, 147]}, "(0, 0, ζ)": {"ζ = 0": [0, 0, 0, 38, 42, 46, 50, 72, 95, 99, 102, 103, 103, 110, 116, 118, 119, 140], "ζ = 1/4*": [14, 14, 30, 40, 42, 46, 50, 67, 93, 97, 101, 104, 104, 109, 117, 118, 120, 140], "ζ = 1/2": [27, 27, 39, 45, 46, 51, 58, 58, 87, 97, 97, 101, 105, 109, 116, 119, 124, 142], "ζ = 3/4*": [36, 37, 39, 47, 50, 51, 52, 70, 85, 92, 95, 95, 102, 112, 114, 120, 128, 145], "ζ = 1": [38, 40, 41, 48, 49, 50, 57, 73, 87, 88, 90, 94, 104, 113, 113, 120, 129, 147]}}, "density_of_states": {"bin_width_cm-1": 10, "percent_of_modes": [0, 1, 2, 14, 14, 5, 4, 4, 5, 12, 11, 15, 8, 3, 2]}, "mean_frequency_cm-1": 81, "mean_frequency_by_element_cm-1": {"Sr": 103, "Au": 70}, "debye_temperature_of_the_mean_frequency_K": 156, "widest_gap_cm-1": 0, "zero_point_energy_meV_per_atom": 15.1, "vibrational_free_energy_meV_per_atom": {"50 K": 13, "100 K": 3, "200 K": -32, "298 K": -80, "600 K": -270, "1000 K": -582}, "vibrational_entropy_J_per_K_mol_atoms": {"50 K": 11.9, "100 K": 25.3, "200 K": 41.4, "298 K": 51.2, "600 K": 68.5, "1000 K": 81.2}, "isochoric_heat_capacity_J_per_K_mol_atoms": {"50 K": 16.0, "100 K": 21.9, "200 K": 24.1, "298 K": 24.6, "600 K": 24.9, "1000 K": 24.9}, "isochoric_specific_heat_at_298_K_J_per_g_K": 0.153, "mean_on_site_force_constant_N_per_m": {"Sr": 58, "Au": 71}, "rms_displacement_along_one_axis_at_298_K_Å": {"Sr": 0.112, "Au": 0.124}, "rms_displacement_along_one_axis_at_0_K_Å": {"Sr": 0.045, "Au": 0.039}, "rms_displacement_by_axis_at_298_K_Å": {"Sr": {"a": 0.118, "b": 0.101, "c": 0.115}, "Au": {"a": 0.11, "b": 0.148, "c": 0.111}}}, "structure": {"cell": {"a": 4.761, "b": 7.549, "c": 8.247}, "sites": [["Sr", "4e", 0, 0.25, 0.0365], ["Au", "8h", 0, 0.0418, 0.6638]], "relaxed_in": "r²SCAN", "starting_structure": "a measured one from the Crystallography Open Database"}, "ground_state": {"method": "r²SCAN", "program": "dft", "energy_above_hull_meV_per_atom": 0, "magnetic_order": "none"}, "notes_on_the_results": {"notes": ["The zone's boundary is listed only where a wave doubles the cell. The softest mode there has 86% of its kinetic energy on Au and 14% on Sr, and moves the atoms mostly along b. Au moves furthest.", "The spectrum has no gap wider than 6 cm⁻¹."]}, "run_times": {"this_property": ["r²SCAN single point, 58 runs: from 16 s (6 atoms, 768 k-points) to 3.9 min (24 atoms, 192 k-points) on 16 vCPUs, summing to 1.8 h.", "phonopy, phonon spectrum and thermal properties from given force constants (6 atoms): 1 s on 4 vCPUs (Intel Xeon).", "phonopy, phonon density of states from given force constants (6 atoms): 1 s on 4 vCPUs (Intel Xeon).", "phonopy, phonon dispersion from given force constants (6 atoms): 1 s on 4 vCPUs (Intel Xeon).", "Together these used 28 vCPU-hours."]}}